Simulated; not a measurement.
{"formula": "C18H20MnN4O8", "space_group": "P-1", "property": "orbital make-up of the electronic states", "method": {"name": "r²SCAN+rVV10, with Löwdin's projections of the states", "program": "our DFT code", "known_error": "In our tests on 61 crystals, our DFT code and VASP agreed within 0.05 eV on a centre and 1 point on a share nine times in ten, but another choice of orbitals often changes a share by 10 to 60% of itself, and typically moves a centre by 0.1 eV, or by 0.3 for an early metal's d and 0.7 for a metal's p."}, "notes": ["Our DFT code projects the states on free atoms' orbitals, made orthogonal by Löwdin's method, and our own script averages over energy, so counts and shares are approximate.", "A shell's centre is the mean energy of the middle 80% of its filled states, over all its element's atoms, and its marks are the means around their 10% and 90% points. Its count includes its share of the bonds, so a formally empty shell has one too.", "Energies are from the valence-band top, and states are counted down to −12 eV. A shell may have gaps between its marks, so its centre is a mean and needn't be a level. Weight in a distant band can pull a mark far out, and the centre too.", "The shares of the highest filled and the lowest empty state are means over any states that are degenerate with them. Those within 0.3 eV can differ, since a flatter band nearby can outweigh that state.", "The rest of the states lies in shells that aren't named, such as most elements' outer s, or in no orbital, as between the atoms. Most metals' empty p shells aren't projected on, so their neighbours' counts and shares take in part of that weight.", "The remaining notes are on the crystal's structure and ground state.", "Without a U, the gap in r²SCAN+rVV10 of a compound with moments on an open d shell can be several times too narrow.", "r²SCAN+rVV10 can choose the wrong magnetic order, or give one to a crystal that really has none."], "caution": "Some of these results are doubtful; see the notes after them.", "structure": {"cell": {"a": 5.222, "b": 9.667, "c": 10.227, "alpha": 68.86, "beta": 75.5, "gamma": 80.28}, "sites": [["N", "2i", 0.2558, 0.7899, 0.0501], ["N", "2i", 0.2693, 0.688, 0.6907], ["H", "2i", 0.0507, 0.2663, 0.1595], ["H", "2i", 0.0948, 0.4008, 0.2322], ["H", "2i", 0.1928, 0.4109, 0.913], ["H", "2i", 0.1662, 0.5816, 0.5708], ["H", "2i", 0.2492, 0.0282, 0.1772], ["H", "2i", 0.2422, 0.0899, 0.4009], ["H", "2i", 0.2808, 0.5464, 0.9695], ["H", "2i", 0.439, 0.1237, 0.0326], ["H", "2i", 0.3859, 0.797, 0.8039], ["H", "2i", 0.5141, 0.6932, 0.3554], ["Mn", "1a", 0, 0, 0], ["C", "2i", 0.0423, 0.637, 0.8096], ["C", "2i", 0.1208, 0.5134, 0.9382], ["C", "2i", 0.1489, 0.1052, 0.67], ["C", "2i", 0.232, 0.6924, 0.1635], ["C", "2i", 0.3046, 0.6535, 0.5706], ["C", "2i", 0.3381, 0.19, 0.5385], ["C", "2i", 0.3682, 0.1631, 0.41], ["C", "2i", 0.4308, 0.7761, 0.7028], ["C", "2i", 0.499, 0.7146, 0.4538], ["O", "2i", 0.0541, 0.9326, 0.3469], ["O", "2i", 0.2242, 0.0757, 0.7864], ["O", "2i", 0.2073, 0.5936, 0.2771], ["O", "2i", 0.2569, 0.0953, 0.078]], "relaxed_in": "r²SCAN+rVV10", "starting_structure": "a measured one from the Crystallography Open Database"}, "values": {"filled_shells": {"N 2p": {"electrons_per_atom": 3.2, "centre_eV": -5.37, "lower_mark_eV": -9.2, "upper_mark_eV": -2.3}, "H 1s": {"electrons_per_atom": 0.6, "centre_eV": -7.47, "lower_mark_eV": -10.5, "upper_mark_eV": -4.9}, "Mn 3d": {"electrons_per_atom": 5.2, "centre_eV": -1.79, "lower_mark_eV": -5.0, "upper_mark_eV": -0.1}, "C 2p": {"electrons_per_atom": 2.4, "centre_eV": -6.75, "lower_mark_eV": -10.0, "upper_mark_eV": -3.7}, "O 2p": {"electrons_per_atom": 4.8, "centre_eV": -5.22, "lower_mark_eV": -8.9, "upper_mark_eV": -2.4}}, "shares_within_0.3_eV_of_the_valence_band_top_percent": {"Mn 3d": 63, "O 2p": 19, "C 2p": 6, "N 2p": 6, "the rest": 6}, "shares_within_0.3_eV_of_the_conduction_band_bottom_percent": {"C 2p": 65, "N 2p": 19, "O 2p": 10, "Mn 3d": 1, "H 1s": 1, "the rest": 4}, "shares_of_the_highest_filled_state_percent": {"Mn 3d": 60, "O 2p": 20, "C 2p": 8, "N 2p": 6, "the rest": 6}, "shares_of_the_lowest_empty_state_percent": {"C 2p": 67, "N 2p": 18, "O 2p": 10, "H 1s": 1, "Mn 3d": 1, "the rest": 3}, "other_spins_edge_below_the_valence_band_top_eV": 2.23, "other_spins_edge_above_the_conduction_band_bottom_eV": 0.01, "top_and_bottom_have_opposite_spins": true}, "ground_state": {"method": "r²SCAN+rVV10", "program": "our DFT code", "energy_above_hull_meV_per_atom": 185, "magnetic_order": "ferromagnetic", "kind_of_order_is_decided_in_this_method": false}, "notes_on_the_results": {"notes": ["What a shell has below the lowest energy that is counted, as in the 2s bands of N, O and F, is left out, so its count can be short. That limit may run through a band here, so the marks and centres of H 1s may depend on it.", "The remaining notes are on the crystal's structure and ground state.", "Its volume ends 7% smaller than in the measured structure from which it began. The calculation leaves out thermal and zero-point expansion.", "The magnetic order is undecided, since the lowest states are too close to rank with confidence."]}, "run_times": {"this_property": ["Our DFT code, r²SCAN+rVV10 single point with density of states (51 atoms, 72 k-points, 462-point k-mesh for the density of states, spin-polarised): 4.5 min on 16 vCPUs (AMD EPYC)."]}}